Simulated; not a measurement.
{"formula": "Ca2ZnSi2O7", "space_group": "P-42_1m", "property": "phonon spectrum", "method": {"name": "harmonic phonons by finite displacements in r²SCAN", "program": "Our DFT code for the forces and phonopy 4.13 for the interpolation, with our own scripts for the force constants and sums", "known_error": "In our tests of r²SCAN, 11 of 136 crystals with a measured structure had an imaginary mode, and in 7 crystals whose lowest mode was at 20i to 73i cm⁻¹, VASP's lay within 9 cm⁻¹ of it."}, "notes": ["The force constants are from frozen waves at 9 distinct wavevectors, on a superlattice that is at least 15 Å across.", "The LO–TO splitting is from Born charges and ε∞ found by perturbation theory in our DFT code with r²SCAN.", "The optical frequencies at Γ are without the shift of the longitudinal modes.", "The zone's boundary is listed only where a wave doubles the cell.", "The dispersion's lines are in the reciprocal axes of the conventional cell, and run from Γ up to the wave that doubles the primitive cell. A point with * is interpolated, which is least sure for the lowest branches, and can make a real mode imaginary. At ζ = 0 the longitudinal modes have their shift for that direction. A mode with * that lies below the lowest calculated one may be the interpolation's own error.", "A negative frequency is an imaginary one.", "The remaining notes are on the crystal's structure and ground state.", "The gap in r²SCAN is typically 20 to 30% too narrow, by our tests."], "caution": "Some of these results are doubtful; see the notes after them.", "values": {"has_imaginary_modes": true, "most_imaginary_frequency_cm-1": -24, "most_imaginary_at": "X", "highest_frequency_cm-1": 1091, "optical_frequencies_at_gamma_cm-1": [54, 69, 69, 82, 124, 124, 130, 132, 140, 140, 159, 159, 162, 162, 162, 168, 195, 196, 200, 200, 212, 219, 248, 253, 258, 258, 266, 267, 267, 267, 283, 306, 311, 311, 336, 336, 370, 427, 449, 452, 452, 466, 473, 474, 487, 487, 504, 532, 532, 592, 592, 609, 613, 658, 672, 842, 842, 908, 909, 915, 915, 916, 981, 981, 994, 1015, 1017, 1026, 1026], "highest_longitudinal_frequency_at_gamma_cm-1": 1091, "frequencies_at_zone_boundary_cm-1": {"X": [-24, -24, 76, 76, 78, 78, 113, 113, 123, 123, 139, 139, 148, 148, 153, 153, 167, 167, 176, 176, 192, 192, 231, 231, 235, 235, 246, 246, 261, 261, 266, 266, 283, 283, 318, 318, 322, 322, 352, 352, 439, 439, 463, 463, 478, 478, 485, 485, 510, 510, 529, 529, 590, 590, 614, 614, 665, 665, 850, 850, 905, 905, 917, 917, 961, 961, 1007, 1007, 1014, 1014, 1034, 1034], "A": [35, 35, 72, 72, 91, 91, 109, 109, 111, 111, 128, 128, 147, 147, 155, 155, 155, 155, 171, 171, 175, 175, 221, 221, 230, 230, 241, 241, 248, 248, 262, 262, 274, 274, 324, 324, 342, 342, 343, 343, 443, 443, 458, 458, 483, 483, 489, 489, 501, 501, 514, 514, 586, 586, 610, 610, 666, 666, 859, 859, 906, 906, 911, 911, 956, 956, 1004, 1004, 1034, 1034, 1043, 1043], "R": [44, 44, 82, 82, 92, 92, 113, 113, 116, 116, 125, 125, 136, 136, 140, 140, 156, 156, 174, 174, 178, 178, 219, 219, 228, 228, 239, 239, 256, 256, 261, 261, 278, 278, 317, 317, 335, 335, 356, 356, 440, 440, 468, 468, 476, 476, 483, 483, 502, 502, 518, 518, 584, 584, 616, 616, 664, 664, 850, 850, 907, 907, 924, 924, 946, 946, 1002, 1002, 1026, 1026, 1056, 1056], "M": [53, 53, 79, 79, 84, 84, 100, 100, 100, 100, 122, 122, 142, 142, 155, 155, 178, 178, 183, 183, 215, 215, 222, 222, 228, 228, 248, 248, 252, 252, 263, 263, 285, 285, 311, 311, 321, 321, 378, 378, 443, 443, 456, 456, 476, 476, 488, 488, 491, 491, 532, 532, 590, 590, 617, 617, 667, 667, 856, 856, 905, 905, 911, 911, 958, 958, 1010, 1010, 1011, 1011, 1035, 1035], "Z": [55, 64, 64, 87, 91, 91, 115, 116, 116, 122, 122, 124, 129, 129, 133, 142, 152, 160, 160, 164, 180, 180, 194, 212, 237, 237, 241, 244, 246, 257, 272, 272, 276, 300, 325, 325, 328, 346, 346, 355, 436, 438, 456, 456, 470, 478, 488, 493, 493, 509, 521, 521, 582, 582, 620, 621, 665, 666, 843, 843, 914, 914, 914, 915, 931, 968, 997, 997, 1025, 1025, 1032, 1086]}, "dispersion_cm-1": {"(ζ, 0, 0)": {"ζ = 0": [0, 0, 0, 54, 69, 69, 81, 124, 130, 132, 140, 140, 149, 159, 162, 162, 162, 168, 187, 195, 196, 200, 203, 212, 219, 248, 253, 258, 260, 266, 267, 267, 283, 296, 306, 311, 311, 336, 344, 370, 427, 449, 452, 466, 473, 474, 487, 487, 504, 519, 532, 532, 592, 593, 609, 613, 658, 672, 842, 853, 908, 909, 915, 916, 953, 981, 994, 1004, 1015, 1017, 1026, 1043], "ζ = 1/4*": [-22, 42, 44, 48, 73, 88, 95, 114, 124, 127, 138, 138, 147, 153, 159, 160, 167, 168, 179, 188, 191, 202, 212, 219, 232, 245, 247, 250, 261, 262, 267, 268, 284, 290, 311, 313, 318, 332, 341, 365, 431, 445, 458, 467, 474, 478, 484, 487, 504, 519, 528, 531, 591, 592, 611, 614, 660, 670, 844, 852, 906, 907, 916, 916, 955, 971, 1001, 1006, 1014, 1016, 1028, 1040], "ζ = 3/8*": [-32, 27, 59, 63, 83, 93, 106, 108, 120, 127, 136, 139, 146, 149, 157, 160, 166, 168, 172, 184, 188, 198, 223, 228, 236, 238, 245, 249, 259, 262, 266, 268, 283, 286, 315, 316, 320, 327, 344, 359, 435, 442, 460, 466, 476, 481, 483, 486, 506, 516, 527, 530, 591, 591, 613, 615, 663, 668, 847, 851, 905, 906, 917, 917, 957, 966, 1005, 1007, 1014, 1015, 1031, 1037], "ζ = 1/2": [-24, -24, 76, 76, 78, 78, 113, 113, 123, 123, 139, 139, 148, 148, 153, 153, 167, 167, 176, 176, 192, 192, 231, 231, 235, 235, 246, 246, 261, 261, 266, 266, 283, 283, 318, 318, 322, 322, 352, 352, 439, 439, 463, 463, 478, 478, 485, 485, 510, 510, 529, 529, 590, 590, 614, 614, 665, 665, 850, 850, 905, 905, 917, 917, 961, 961, 1007, 1007, 1014, 1014, 1034, 1034]}, "(ζ, ζ, 0)": {"ζ = 0": [0, 0, 0, 54, 69, 69, 81, 124, 130, 132, 140, 140, 149, 159, 162, 162, 162, 168, 187, 195, 196, 200, 203, 212, 219, 248, 253, 258, 260, 266, 267, 267, 283, 296, 306, 311, 311, 336, 344, 370, 427, 449, 452, 466, 473, 474, 487, 487, 504, 519, 532, 532, 592, 593, 609, 613, 658, 672, 842, 853, 908, 909, 915, 916, 953, 981, 994, 1004, 1015, 1017, 1026, 1043], "ζ = 1/4*": [-31, 42, 46, 76, 83, 96, 102, 110, 115, 128, 128, 135, 137, 149, 152, 161, 167, 170, 172, 191, 191, 208, 217, 225, 236, 238, 248, 249, 256, 261, 266, 268, 277, 291, 310, 316, 320, 329, 348, 374, 433, 444, 459, 470, 473, 474, 482, 486, 502, 510, 528, 533, 590, 591, 614, 616, 662, 670, 848, 855, 906, 906, 913, 915, 956, 966, 1005, 1006, 1014, 1015, 1030, 1039], "ζ = 1/2": [53, 53, 79, 79, 84, 84, 100, 100, 100, 100, 122, 122, 142, 142, 155, 155, 178, 178, 183, 183, 215, 215, 222, 222, 228, 228, 248, 248, 252, 252, 263, 263, 285, 285, 311, 311, 321, 321, 378, 378, 443, 443, 456, 456, 476, 476, 488, 488, 491, 491, 532, 532, 590, 590, 617, 617, 667, 667, 856, 856, 905, 905, 911, 911, 958, 958, 1010, 1010, 1011, 1011, 1035, 1035]}, "(0, 0, ζ)": {"ζ = 0": [0, 0, 0, 54, 69, 69, 81, 124, 124, 130, 132, 140, 140, 159, 159, 162, 162, 162, 172, 196, 200, 200, 211, 212, 219, 248, 253, 258, 258, 266, 267, 267, 270, 306, 311, 311, 334, 336, 336, 392, 427, 449, 452, 452, 466, 474, 476, 487, 487, 504, 532, 532, 592, 592, 613, 639, 658, 675, 842, 842, 909, 913, 915, 915, 916, 981, 981, 994, 1015, 1026, 1026, 1091], "ζ = 1/4": [43, 45, 45, 82, 82, 88, 103, 118, 118, 136, 136, 136, 137, 145, 147, 147, 161, 161, 168, 178, 180, 183, 183, 219, 225, 239, 245, 245, 246, 268, 271, 273, 273, 314, 320, 320, 326, 339, 339, 376, 432, 443, 454, 454, 468, 475, 483, 489, 489, 507, 527, 527, 587, 587, 614, 632, 660, 672, 843, 843, 912, 913, 915, 915, 922, 982, 989, 989, 1023, 1026, 1026, 1089], "ζ = 1/2": [55, 64, 64, 87, 91, 91, 115, 116, 116, 122, 122, 124, 129, 129, 133, 142, 152, 160, 160, 164, 180, 180, 194, 212, 237, 237, 241, 244, 246, 257, 272, 272, 276, 300, 325, 325, 328, 346, 346, 355, 436, 438, 456, 456, 470, 478, 488, 493, 493, 509, 521, 521, 582, 582, 620, 621, 665, 666, 843, 843, 914, 914, 914, 915, 931, 968, 997, 997, 1025, 1025, 1032, 1086]}}, "density_of_states": {"bin_width_cm-1": 100, "percent_of_modes": [8, 22, 17, 8, 12, 7, 6, 0, 3, 10, 7], "percent_imaginary": 0.6}, "mean_frequency_cm-1": null, "zero_point_energy_meV_per_atom": null, "vibrational_entropy_J_per_K_mol_atoms": null, "isochoric_heat_capacity_J_per_K_mol_atoms": null}, "structure": {"cell": {"a": 7.81, "c": 4.992}, "sites": [["Ca", "4e", 0.1681, 0.6681, 0.4967], ["Zn", "2a", 0, 0, 0], ["Si", "4e", 0.359, 0.859, 0.066], ["O", "2c", 0, 0.5, 0.8167], ["O", "4e", 0.3584, 0.8584, 0.746], ["O", "8f", 0.0823, 0.1852, 0.7796]], "relaxed_in": "r²SCAN", "starting_structure": "a measured one from the Crystallography Open Database"}, "ground_state": {"method": "r²SCAN", "program": "our DFT code", "energy_above_hull_meV_per_atom": 8, "magnetic_order": "none"}, "notes_on_the_results": {"notes": ["There are imaginary modes at 1 of the 9 wavevectors that were calculated. The lowest calculated mode is 24i cm⁻¹ at X. It has 57% of its kinetic energy on O and 29% on Ca. O moves furthest. So the crystal would probably distort at 0 K, unless zero-point motion prevents it. Heat can make such a structure stable, which harmonic phonons can't show.", "The sums over the modes don't count as values, since they need every mode to be real. With every imaginary mode, which is 0.6% of all, taken as a real one of the same size, the sums over the zone give a mean frequency of 426 cm⁻¹, a zero-point energy of 79.2 meV per atom, and at 298 K an entropy of 19.5 and a heat capacity of 17.5 J/(K·mol of atoms). The lowest gap in the spectrum runs from 392 to 427 cm⁻¹."]}, "run_times": {"this_property": ["Our DFT code, r²SCAN single point, 23 runs (24 atoms, 32 k-points): 14 to 24 s each on 4 vCPUs (AMD EPYC), summing to 8.0 min.", "Our DFT code, r²SCAN single point, 70 runs (48 atoms, 16 k-points): 10 to 27 s each on 16 vCPUs (AMD EPYC), summing to 19 min.", "Our DFT code, r²SCAN single point, 40 runs (96 atoms): from 17 s (2×2×2 k-mesh) to 30 s (8 k-points) on 16 vCPUs, summing to 17 min.", "Our DFT code, r²SCAN DFPT permittivity and Born charges with their ground state (24 atoms, 45 k-points, further k-points of its own for the field's response): 17 s on 16 vCPUs (AMD EPYC).", "phonopy, phonon spectrum and thermal properties from given force constants (24 atoms): 8 s on 4 vCPUs (AMD EPYC).", "phonopy, phonon density of states from given force constants (24 atoms): 3 s on 4 vCPUs (AMD EPYC).", "phonopy, phonon dispersion from given force constants (24 atoms): 4 s on 4 vCPUs (AMD EPYC).", "Together these used 10 vCPU-hours."]}}